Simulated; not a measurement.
{"formula": "SrCo2Si", "space_group": "P6_3/mmc", "property": "relaxed structure and formation energy", "method": {"name": "r²SCAN", "program": "dft", "known_error": "On magnetic metals in our tests, it missed measured formation enthalpies by 0.08 eV per atom and volumes by 2% on average. Its competing phases and elements may have used any of our builds. Put on one zero, their energies agreed within 0.13 meV per atom in nine of ten, but about one magnetic run in fifty ended in another state."}, "notes": ["A learned potential took the relaxation's first steps, and DFT finished it. No distortion of lower symmetry was looked for, except any that an order of spins or orbitals brings, so the crystal may be unstable against one.", "The hull is built from a list of measured and predicted phases of these elements, in the same method. Most of those were relaxed by a learned potential and then loosely by DFT, which in a few left the potential's cell as it was.", "In our tests the cohesive energies of 22 transition metals missed by 0.4 eV per atom on average, and a compound carries its elements' errors in proportion.", "The states at the Fermi level are averaged over about 0.1 eV.", "The formation energy is relative to fcc Sr (ferromagnetic in r²SCAN, unlike the real metal; the moments lower that metal by about 8 meV per Sr atom), ferromagnetic fcc Co (lower in r²SCAN than its usual form) and diamond Si.", "Our list of phases has no other structure of this formula, so none was compared.", "r²SCAN puts the magnetic metals Cr, Fe and Co too low in energy beside many of their compounds, so one that has been made can seem unstable, most of all where that element is among its competing phases. In our tests, the formation energies of CoSb, Co₂P, Zr₂Co, HfCo₂, FeGe, FeSi and Cr₃Si lay about 0.1 to 0.2 eV per atom above measured ones, but those of Pt's alloys with Cr or Fe (CrPt₃, FePt, FePt₃ and Fe₃Pt) lay about as far below.", "r²SCAN can give a metal moments that are too large, or that the real one lacks, and can choose the wrong order."], "values": {"formation_energy_eV_per_atom": -0.285, "energy_above_hull_meV_per_atom": 32, "cohesive_energy_eV_per_atom": 4.26, "band_gap_eV": 0.0, "states_at_fermi_level_per_eV_per_atom": 0.23, "unenhanced_sommerfeld_coefficient_mJ_per_K2_per_mol_of_atoms": 0.53, "density_g_per_cm3": 4.99, "volume_Å3_per_atom": 19.43, "magnetic_order": "antiferromagnetic", "kind_of_order_is_decided_in_this_method": true, "net_moment_μB_per_formula_unit": 0.0, "dimensions_of_bonding": 3, "is_polar": false, "nearest_neighbours_Å": {"Co–Si": 2.36, "Sr–Co": 2.9}, "neighbours": {"Sr": "8 Co (2 at 2.90 and 6 at 3.44 Å, the nearest two 180° apart) and 6 Si at 3.58 Å", "Co": "3 Si at 2.36 Å, 3 Co at 2.38 Å and 4 Sr (1 at 2.90 and 3 at 3.44 Å)", "Si": "6 Co at 2.36 Å and 6 Sr at 3.58 Å"}, "lowest_mixture_of_other_formulas": [{"formula": "SrCoSi", "space_group": "P4/nmm", "share_of_atoms": 0.75, "formation_energy_eV_per_atom": -0.423, "structure_is_by_analogy": true}, {"formula": "Co", "share_of_atoms": 0.25}], "energy_above_that_mixture_meV_per_atom": 32}, "structure": {"cell": {"a": 4.072, "c": 10.823}, "sites": [["Sr", "2c", "1/3", "2/3", 0.25], ["Co", "4f", "1/3", "2/3", 0.5177], ["Si", "2a", 0, 0, 0]], "relaxed_in": "r²SCAN", "before_relaxation": {"source": "a calculated one from the Alexandria database", "space_group": "P6_3/mmc", "cell": {"a": 4.053, "c": 10.751}, "sites": [["Sr", "2c", "1/3", "2/3", 0.25], ["Co", "4f", "1/3", "2/3", 0.5241], ["Si", "2a", 0, 0, 0]]}}, "notes_on_the_results": {"notes": ["Its electrons could fill whole bands, but these overlap the next by at least 1.07 eV."]}, "run_times": {"relaxation_and_ground_state": ["The learned potential PET-OMat, first guess at the structure, which DFT may not use (8 atoms): 9 s on 4 vCPUs (Intel Xeon).", "r²SCAN single point, 9 runs (8 atoms): from 5 s (108 k-points, spin-polarised) to 26 s (400 k-points, spin-polarised, light settings) on 4 vCPUs, summing to 2.5 min.", "r²SCAN single point, 7 runs (spin-polarised): from 9 s (16 atoms, 200 k-points, light settings) to 38 s (32 atoms, 144 k-points, light settings) on 16 vCPUs, summing to 2.3 min.", "r²SCAN relaxation, 3 runs (spin-polarised): from 14 s (16 atoms, 120 k-points, 6 steps) to 20 s (8 atoms, 720 k-points, 5 steps) on 16 vCPUs, summing to 52 s.", "r²SCAN single point with band energies (8 atoms, 720 k-points, bands at 172 k-points, spin-polarised): 21 s on 16 vCPUs (Intel Xeon).", "Together these used 66 vCPU-minutes."]}}